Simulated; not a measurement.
{"formula": "ZrMn2", "space_group": "R-3m", "property": "electric field gradients and quadrupole couplings", "method": {"name": "r²SCAN", "program": "dft", "known_error": "In our tests on 74 crystals, none a known magnet or with a U, 83 quadrupole couplings lay typically 10% from the measured ones, but small ones can be far off, and in four salts with nearly degenerate d orbitals Fe's Mössbauer splittings were mostly 1.6 to 3 times too large."}, "notes": ["The gradients are for atoms at rest. Vzz is the tensor's principal value of largest size. A coupling is the size of eQVzz/h, for the isotope's tabulated quadrupole moment Q (Stone, IAEA, INDC(NDS)-0833, 2021). A site's number counts its element's sites in the structure's order.", "The gradients are those of the magnetic state, whose order, uneven filling of the orbitals or slight distortion can give a site a gradient or an asymmetry that the structure's symmetry forbids. Where it makes a site's atoms differ, the largest is given. An NQR line leaves out the hyperfine field of that order, which would split it.", "The remaining notes are on the crystal's structure and ground state.", "r²SCAN can give a metal moments that are too large, or that the real one lacks, and can choose the wrong order.", "r²SCAN's large moments on Mn made several metals' volumes over 5% too large in our tests."], "caution": "Some of these results are doubtful; see the notes after them.", "values": {"sites": {"Zr": {"Vzz_1e21_V_per_m2": -2.93, "asymmetry": 0.0, "isotope": "91Zr", "quadrupole_coupling_size_MHz": 12.5, "highest_NQR_line_MHz": 3.74}, "Mn1": {"Vzz_1e21_V_per_m2": -2.03, "asymmetry": 0.0, "Vzz_axis": "along c", "isotope": "55Mn", "quadrupole_coupling_size_MHz": 16.2, "highest_NQR_line_MHz": 4.87}, "Mn2": {"Vzz_1e21_V_per_m2": -2.19, "asymmetry": 0.29, "Vzz_axis": "at 70° to its shortest bond (to Mn)", "isotope": "55Mn", "quadrupole_coupling_size_MHz": 17.5, "highest_NQR_line_MHz": 5.15}}}, "structure": {"cell": {"a": 5.293, "c": 12.285}, "sites": [["Zr", "6c", 0, 0, 0.3745], ["Mn", "3a", 0, 0, 0], ["Mn", "9d", 0.5, 0, 0.5]], "relaxed_in": "r²SCAN", "starting_structure": "a calculated one from the Open Quantum Materials Database"}, "ground_state": {"method": "r²SCAN", "program": "dft", "energy_above_hull_meV_per_atom": 34, "magnetic_order": "ferrimagnetic"}, "notes_on_the_results": {"notes": ["By Löwdin's projections, Mn1's d orbitals hold 5.64 electrons, and dxy + dx²−y² − (dxz + dyz)/2 − dz² is +0.01, with z along the axis of Vzz; Mn2's d orbitals hold 5.69 electrons, and dxy + dx²−y² − (dxz + dyz)/2 − dz² is −0.08, with z along the axis of Vzz. These counts move charge from anions to cations, so they compare only between sites with like neighbours, and to about 0.03 electron. A positive imbalance makes Vzz more positive, but uneven p orbitals, which aren't counted, often outweigh it.", "At Zr, a coarser mesh of k-points may change the gradient by up to a quarter, or by 0.04 × 10²¹ V/m² where it is small.", "The remaining notes are on the crystal's structure and ground state.", "The crystal's relaxation began in space group Fd-3m with 6 atoms in the primitive cell, and didn't keep that symmetry.", "The crystal lies 34 meV per atom above another structure of this formula, one from the Materials Project in space group P6_3/mmc."]}, "run_times": {"this_property": ["r²SCAN single point with electric field gradients, 2 runs (6 atoms, spin-polarised): 30 s (13×13×13 k-mesh) and 50 s (16×16×16 k-mesh) on 16 vCPUs (AMD EPYC).", "r²SCAN single point (6 atoms, 1,024 k-points, spin-polarised): 54 s on 4 vCPUs (AMD EPYC).", "Together these used 25 vCPU-minutes."]}}